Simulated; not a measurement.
{"formula": "Ba2La(CO3)3F", "space_group": "P2_1/m", "property": "Seebeck coefficient against doping and temperature", "of": {"carriers": "electrons"}, "method": {"name": "Boltzmann equation at a constant relaxation time, on r²SCAN's bands with spin–orbit coupling", "program": "The DFT code and BoltzTraP2 26.3.1", "known_error": "In our only tests with gaps over 1 eV in r²SCAN, on three oxides and TiCoSb, whose gaps reach 2.2 eV, it fell short of all 14 measured coefficients, typically by a third. Our checks add no k-points between the lines that a note describes, so a value can occasionally be off by several times what they show, above all where many bands cross near an edge, as in a supercell."}, "notes": ["Each mass is that of one parabolic band with as many electrons and the same conductivity or Seebeck coefficient.", "While one sign of carrier conducts, the coefficient depends on how the relaxation time changes with energy, and not on its length. The second set of values has scattering in proportion to the density of states, which in doped crystals missed measurements by more, nearly always falling short, and sometimes had the wrong sign.", "Doping only moves the Fermi level in the static crystal's bands, which is crude at 10²¹ per cm³. Phonon drag and polarons are left out, and whether the crystal can be so doped or so heated isn't calculated.", "The remaining notes are on the crystal's structure and ground state.", "The gap in r²SCAN is typically 20 to 30% too narrow, by our tests."], "caution": "Some of these results are doubtful; see the notes after them.", "values": {"net_doping_per_cm3": [1e+18, 1e+19, 1e+20, 1e+21], "seebeck_coefficient_microvolt_per_K": {"300 K": [-858, -660, -461, -263], "600 K": [-888, -690, -492, -292], "900 K": [-914, -715, -517, -318]}, "seebeck_coefficient_with_scattering_by_density_of_states_microvolt_per_K": {"300 K": [-843, -644, -446, -249], "600 K": [-893, -694, -496, -297], "900 K": [-998, -799, -601, -406]}, "seebeck_coefficient_by_axis_microvolt_per_K": {"best conducting": {"300 K": [-863, -665, -467, -268], "600 K": [-888, -690, -491, -291], "900 K": [-911, -712, -514, -314]}, "second": {"300 K": [-851, -653, -454, -256], "600 K": [-890, -692, -493, -294], "900 K": [-919, -721, -522, -323]}, "third": {"300 K": [-828, -629, -431, -231], "600 K": [-863, -665, -466, -266], "900 K": [-900, -702, -503, -304]}}, "conductivity_over_relaxation_time_1e18_per_ohm_m_s": {"300 K": [0.0001, 0.001, 0.01, 0.099], "600 K": [5.8e-05, 0.00058, 0.0058, 0.056], "900 K": [4.2e-05, 0.00042, 0.0042, 0.041]}, "conductivity_over_relaxation_time_by_axis_1e18_per_ohm_m_s": {"best conducting": {"300 K": [0.00019, 0.0019, 0.019, 0.18], "600 K": [0.00011, 0.0011, 0.011, 0.1], "900 K": [7.8e-05, 0.00078, 0.0077, 0.075]}, "second": {"300 K": [0.00012, 0.0011, 0.011, 0.11], "600 K": [6.2e-05, 0.00062, 0.0062, 0.06], "900 K": [4.6e-05, 0.00046, 0.0046, 0.045]}, "third": {"300 K": [8.3e-06, 8.3e-05, 0.00083, 0.0076], "600 K": [3.7e-06, 3.7e-05, 0.00036, 0.0035], "900 K": [2.4e-06, 2.4e-05, 0.00024, 0.0023]}}, "fermi_level_above_the_conduction_band_bottom_eV": {"300 K": [-0.22, -0.17, -0.11, -0.04], "600 K": [-0.48, -0.37, -0.25, -0.12], "900 K": [-0.75, -0.57, -0.39, -0.21]}, "conductivity_mass_in_electron_masses": {"300 K": [270, 270, 270, 290], "600 K": [490, 490, 490, 500], "900 K": [670, 670, 670, 690]}, "seebeck_mass_in_electron_masses": {"300 K": [17, 17, 17, 16], "600 K": [11, 11, 11, 10], "900 K": [8.6, 8.6, 8.6, 8.4]}, "highest_power_factor_over_relaxation_time_1e10_W_per_m_K2_s": {"300 K": 0.68, "600 K": 0.47, "900 K": 0.41}, "doping_at_that_power_factor_per_cm3": {"300 K": 1e+21, "600 K": 1e+21, "900 K": 1e+21}, "seebeck_coefficient_at_that_power_factor_microvolt_per_K": {"300 K": -263, "600 K": -292, "900 K": -318}, "gap_of_these_bands_eV": 4.75}, "structure": {"cell": {"a": 6.656, "b": 5.118, "c": 13.144, "beta": 102.64}, "sites": [["Ba", "2e", 0.2152, 0.25, 0.4251], ["Ba", "2e", 0.2742, 0.25, 0.0835], ["La", "2e", 0.2262, 0.25, 0.7384], ["C", "2e", 0.6681, 0.25, 0.372], ["C", "2e", 0.7459, 0.25, 0.0718], ["C", "2e", 0.7856, 0.25, 0.7734], ["O", "2e", 0.611, 0.25, 0.799], ["O", "2e", 0.8083, 0.25, 0.3171], ["O", "2e", 0.8664, 0.25, 0.0086], ["O", "4f", 0.1221, 0.5338, 0.2375], ["O", "4f", 0.3215, 0.5322, 0.8989], ["O", "4f", 0.4016, 0.5309, 0.6039], ["F", "2e", 0.9814, 0.25, 0.5711]], "relaxed_in": "r²SCAN", "starting_structure": "a calculated one from the Materials Project"}, "ground_state": {"method": "r²SCAN", "program": "dft", "energy_above_hull_meV_per_atom": 0, "magnetic_order": "none"}, "notes_on_the_results": {"notes": ["The electrons are so heavy that they may hop rather than move in bands, which the calculation assumes.", "The bands have a gap of 4.75 eV, against a gap of 4.81 eV without spin–orbit coupling. r²SCAN puts empty f bands too low and filled ones too high, so these results would be unreliable if the narrow f bands of La lay near a band edge, which this calculation doesn't tell.", "The sums count the calculated bands' states within 1.2 eV of the band edges, with BoltzTraP2's limit on the Fermi function's argument (fd._FD_XMAX) set to 60. For the second set, our script finds the mean squared velocity at each energy in bins of 0.005 meV, on up to eight randomly shifted k-meshes.", "BoltzTraP2 interpolated the bands from 456 k-points that symmetry leaves distinct, and misses further points near the edges by about 1 meV. The crystal's lattice planes lie up to 12.8 Å apart, so each k-point near a band edge was put on a line of 16 across the zone, at right angles to those planes. As a check, the sums were repeated with lines of half as many, and with a Fourier series that is smoother from one line to the next, each time with other random shifts. That changes the given tables of Seebeck coefficients and conductivities by 5% or less, with a coefficient's size taken as at least 86 μV/K and at most 500.", "The values without an axis are for grains of all orientations side by side. In so low a symmetry the axes are the conductivity's principal ones, which are found anew at each doping and temperature. It can conduct under 5% as well along the third as it does at best, so the coefficient there is of little use.", "The highest power factor is sought among the dopings of 10¹⁷ to 10²¹ per cm³ that give the coefficient the carriers' own sign, and leave the Fermi level within 0.5 eV of the gap. At 300, 600 and 900 K it is still rising at one of those limits."]}, "run_times": {"this_property": ["r²SCAN+SOC single point with band energies, 2 runs (32 atoms, 24 k-points): 38 s (bands at 33 k-points) and 68 s (bands at 84 k-points) on 16 vCPUs (AMD EPYC).", "r²SCAN+SOC single point with band energies, 3 runs (32 atoms, 24 k-points): from 2.1 min (bands at 124 k-points) to 12 min (bands at 125 k-points) on 16 vCPUs (Intel Xeon), summing to 17 min.", "BoltzTraP2, band interpolation and Boltzmann transport, 3 runs (32 atoms, 25 bands): from 31 s (232 irreducible k-points) to 47 s (456 irreducible k-points) on 4 vCPUs (AMD EPYC), summing to 2.1 min.", "Together these used 5.3 vCPU-hours."]}}